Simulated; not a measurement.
{"formula": "Lu0.875Sc0.125VO4", "space_group": "I4_1/amd", "property": "random alloy", "of": {"alloy": "Lu1-xScxVO4", "x": 0.125}, "method": {"name": "r²SCAN on a special quasirandom cell of 96 atoms, at 0 K and without the entropy of mixing; the gap is HSE06's without spin–orbit coupling, self-consistent on one k-point, plus what a dense mesh adds in the end members, and with degenerate band edges averaged", "program": "The DFT code, and icet 4.0 for the arrangement"}, "notes": ["In our tests two codes' mixing energies differed by up to 1.3 meV per atom, which here would be 0.07 eV in the interaction parameter.", "The cell holds only 2 Sc atoms, so it is a rough stand-in for a random alloy, above all for the bowing.", "The distances are means over each shared site's 8 nearest atoms.", "The formation energy is relative to hcp Lu (ferromagnetic in r²SCAN, unlike the real metal; the moments lower that metal by about 25 meV per Lu atom), hcp Sc (ferromagnetic in r²SCAN, unlike the real metal; the moments lower that metal by about 40 meV per Sc atom), bcc V and O₂ molecules."], "values": {"band_gap_eV": 4.43, "band_gap_with_spin_orbit_eV": 4.43, "gap_type": "direct", "valence_top_at": "Γ", "conduction_bottom_at": "Γ", "bowing_at_this_x_eV": 0.09, "end_members_gaps_in_this_structure_eV": {"LuVO4": 4.48, "ScVO4": 4.16}, "mixing_energy_meV_per_atom": 1.9, "interaction_parameter_eV_per_shared_site": 0.106, "formation_energy_eV_per_atom": -3.233, "density_g_per_cm3": 6.0, "volume_Å3_per_atom": 12.62, "volume_above_vegards_law_percent": 0.0, "mean_nearest_neighbour_distances_Å": {"Lu–O": 2.32, "Sc–O": 2.27}}, "structure": {"origin_choice": 2, "cell": {"a": 6.988, "c": 6.202}, "sites": [[{"Lu": 0.875, "Sc": 0.125}, "4a", 0, 0.75, 0.125], ["V", "4b", 0, 0.25, 0.375], ["O", "16h", 0, 0.0624, 0.1992]], "relaxed_in": "r²SCAN", "starting_structure": "one between the relaxed LuVO4 and ScVO4, both begun in the structure of LuVO4, which is a measured one from the Crystallography Open Database"}, "ground_state": {"method": "r²SCAN", "program": "dft", "energy_above_hull_meV_per_atom": 2}, "notes_on_the_results": {"notes": ["The structure is the supercell's average, in LuVO4's symmetry, and the atoms lie up to 0.07 Å from its sites. A learned potential took the relaxation's first steps, and DFT finished it."], "on_the_method": {"known_error": "In our tests on 35 oxides of early transition metals to which it gave over 4 eV, HSE06's gap was always wider than the measured one, mostly an edge of absorption, by 1.0 eV on average."}}, "run_times": {"this_property": ["r²SCAN single point, 2 runs (12 atoms): 7 s (4×4×4 k-mesh, spin-polarised) and 7 s (256 k-points) on 4 vCPUs.", "r²SCAN relaxation (12 atoms, 4×4×4 k-mesh, 5 steps): 8 s on 4 vCPUs (AMD EPYC 9R45).", "r²SCAN single point with band energies, 2 runs (12 atoms, 4×4×4 k-mesh): 4 s (bands at 4 k-points) and 6 s (bands at 60 k-points) on 4 vCPUs (AMD EPYC).", "The learned potential PET-OMat, first guess at the structure, which DFT may not use (12 atoms): 9 s on 4 vCPUs (AMD EPYC).", "r²SCAN single point, 4 runs (12 atoms): from 6 s (4×4×4 k-mesh) to 10 s (256 k-points) on 4 vCPUs (AMD EPYC), summing to 31 s.", "r²SCAN relaxation (12 atoms, 4×4×4 k-mesh, 6 steps): 9 s on 4 vCPUs (AMD EPYC).", "r²SCAN relaxation (96 atoms, 2×2×2 k-mesh, 4 steps): 56 s on 16 vCPUs (AMD EPYC).", "r²SCAN single point with band energies, 5 runs: from 5 s (12 atoms, 2×2×2 k-mesh, bands at 1 k-point) to 37 s (96 atoms, 1 k-point, bands at 1 k-point) on 4 vCPUs (AMD EPYC), summing to 64 s.", "The learned potential PET-MAD, relaxations of the shaken end members, with the choice of their supercell (96 atoms): 54 s on 4 vCPUs (AMD EPYC).", "HSE06 single point with band energies, 4 runs (12 atoms, bands at 1 k-point): from 7 s (32 k-points) to 12 s (2×2×2 k-mesh) on 16 vCPUs (AMD EPYC), summing to 39 s.", "icet and the learned potential PET-MAD, search for a special quasirandom structure, and its relaxation to start DFT from (96 atoms): 41 s on 4 vCPUs (AMD EPYC).", "r²SCAN+SOC single point with band energies, 2 runs (12 atoms, 2×2×2 k-mesh, bands at 1 k-point): 7 to 8 s each on 4 vCPUs (AMD EPYC).", "HSE06 single point with unfolded bands (96 atoms, 1 k-point, bands at 1 k-point): 13 min on 16 vCPUs (AMD EPYC).", "Together these used 4.1 vCPU-hours.", "Its runs, timed or not, include those on its pure end members."]}}